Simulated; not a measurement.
{"fragment": "CH2CCCCH", "formula": "C5H3", "face": "CoSi₂(110)", "about": "Part of a network of reactions for the thermal atomic layer deposition of CoSi2 on itself. The slab was cut from the crystal at rev-vdW-DF2's lattice (a = 5.349 Å), and is 7.6 Å thick, with its lowest 60% of atoms held and Co and Si outermost. In rev-vdW-DF2 its surface energy is 16% above that of the lowest face that was tried, (111), at chemical potentials midway between those of the film's equilibria with its two neighbouring solids. In rev-vdW-DF2's tests of this slab with Cl, CO and an adatom, a finer k-mesh than the energies' moved an energy of adsorption by up to 0.03 eV (1.8%), a wider cell (where the site was the same) by 0.02 eV (1.3%), and more held layers by 0.03 eV (1.8%), where the percentages are of those energies' mean size.", "method": "Plane-wave PAW DFT. rev-vdW-DF2 made the structures and vibrations, from starts that learned potentials proposed, and r²SCAN+rVV10, optB88-vdW and RPBE are single points on those structures. optB88-vdW is close kin to rev-vdW-DF2, so their agreement shows little, and RPBE has no dispersion, so it binds large fragments too weakly. A star marks what is adsorbed. Each fragment is alone in its cell on a clean face, where a film that grows is crowded and rough. Energies are electronic, with no zero-point energy unless they say so. The slab is Co30Si60, with its lowest 54 atoms held, in a cell of 1.21 nm² by 25 Å, with a dipole correction. Its k-mesh is 2×2 shifted for structures and 3×3 shifted for energies, which are extrapolated from a Gaussian smearing of 0.2 eV. Each energy had a search for lower electronic states. rev-vdW-DF2's also tested for a magnet, and the other methods have spin only where it found one. Free molecules and solids were relaxed in rev-vdW-DF2 too, in cells and meshes of their own, and each method has one cutoff for them and the slab. Atoms count as bonded within 1.22 times the sum of their covalent radii plus 0.1 Å, and hollows of different stacking aren't told apart. Wavenumbers are with the slab held still, so by the reduced mass the stretch of a bond to one of its atoms is too low, by up to about half where that atom is much the lighter.", "search": "The learned potential PET-MAD relaxed 112 starts, which were made by docking it at random sites. It then tried 96 changes to the lowest. Another learned potential relaxed 144 more starts. DFT relaxed 5 of the proposed structures.", "known_errors": ["Against 9 binding energies of H, O and small molecules on Ru, Rh and Ir, derived from measurements, the mean absolute error was 0.33 eV (29% of the mean size) in rev-vdW-DF2, 0.49 (43%) in r²SCAN+rVV10, 0.33 (29%) in optB88-vdW and 0.29 (25%) in RPBE. In rev-vdW-DF2, all of them were too strong. RPBE's error is mostly that of NH₃ and two alkanes, which it binds too weakly or not at all. In rev-vdW-DF2, 7 differences between them of over 0.2 eV (0.61 on average) were 25% off, and 100% had the right sign. So rev-vdW-DF2 missed our pass mark (0.2 eV and 25%, with differences under 50% off and 85% right in sign). Trends between faces are barely tested. No measured case had a halogen, a precursor or a large ligand, or was on Mo or a compound.", "A random 75 early fragments were searched again, about three times as hard and from another seed. In rev-vdW-DF2 that found a state over 0.1 eV lower (3% of a mean formation energy) in 6 of them, by at most 0.8 eV. The larger ones among them had had about 50 to 65 starts on PET-MAD, where later ones have 112."], "first_starts_that_became_something_else_on_PET-MAD": {"cyclo[C(CCH2)CCH]*": 1, "CH2CCC* + CH*": 1}, "formation_energy_eV": {"reaction": "5 CH4(g) → CH2CCCCH* + 8.5 H2(g)", "rev-vdW-DF2": 6.29, "r²SCAN+rVV10": 6.83, "optB88-vdW": 6.37, "RPBE": 7.99, "range": "1.70 eV, 25% of their mean size (0.54 eV without RPBE)", "signs": "agree"}, "in_rev-vdW-DF2": {"bonded": "C to 1 Co and 1 Si (×3); C to 1 Si; C to 1 Co", "bonds_to_the_slab_Å": {"C1–Si(s)": [1.87], "C1–Co(s)": [1.97], "C3–Si(s)": [2.11], "C3–Co(s)": [2.12], "C4–Si(s)": [1.93], "C5–Si(s)": [1.92], "C5–Co(s)": [2.04], "C6–Co(s)": [2.12]}, "own_bonds_Å": {"C1–H2": 1.09, "C1–C3": 1.43, "C3–C4": 1.37, "C4–C5": 1.48, "C5–C6": 1.41, "C6–H7": 1.09, "C6–H8": 1.09}, "bader_charge_e": -2.61, "bader_charges_e": {"C1": -0.82, "H2": 0.08, "C3": -0.52, "C4": -0.6, "C5": -0.71, "C6": -0.12, "H7": 0.04, "H8": 0.04}, "work_function_eV": {"clean": 5.09, "with_it": 4.8}, "d_band_centre_of_the_bonded_atoms_when_clean_eV": -1.17, "largest_move_of_a_slab_atom_Å": 0.26, "poses_and_their_eV_above_it_on_the_structures_mesh": [["C to 1 Co and 1 Si (×3); C to 1 Si; C to 1 Co", 0.0], ["C to 1 Co and 1 Si (×2); C to 1 Co (×2); C to 1 Si", 0.37], ["C to 2 Si; C to 1 Co and 1 Si (×2); C to 1 Si; C to 1 Co", 0.44], ["C to 1 Co and 1 Si (×2); C to 1 Si (×2)", 0.45]], "structure_Å": "C1 0.00 0.00 1.46; H2 -0.51 0.07 2.42; C3 1.07 -0.91 1.17; C4 2.41 -0.66 1.15; C5 2.98 0.68 1.40; C6 4.15 0.88 2.14; H7 4.44 1.88 2.47; H8 4.55 0.05 2.75; Co(s) -0.72 -1.19 0.06; Si(s) -0.21 1.26 0.10; Si(s) 1.06 -2.59 -0.10; Si(s) 3.63 -1.59 -0.01; Co(s) 4.52 0.69 0.06; Si(s) 2.43 2.01 0.11"}, "run_times": ["a search for a fragment's poses with the learned potential PET-MAD (98 atoms): 882 s on 16 vCPUs (Intel Xeon).", "relaxations with a learned potential, and not DFT (98 atoms): 24 s on one shared H100.", "rev-vdW-DF2 relaxation of a slab, 6 runs (90 to 98 atoms): 25 to 456 s each on 16 vCPUs (AMD EPYC, Intel Xeon).", "rev-vdW-DF2 single point on a slab, with a search for lower electronic states, 3 runs (90 to 98 atoms): 59 to 470 s each on 16 vCPUs (AMD EPYC, Intel Xeon).", "r²SCAN+rVV10 single point on a slab, with a search for lower electronic states, 2 runs (90 to 98 atoms): 132 to 209 s each on 16 vCPUs (AMD EPYC).", "optB88-vdW single point on a slab, with a search for lower electronic states, 2 runs (90 to 98 atoms): 75 to 154 s each on 16 vCPUs (Intel Xeon).", "RPBE single point on a slab, with a search for lower electronic states, 2 runs (90 to 98 atoms): 38 to 81 s each on 16 vCPUs (AMD EPYC, Intel Xeon).", "rev-vdW-DF2 force constants of an adsorbate by finite differences in the DFT code, 2 runs (98 atoms): 459 to 1,126 s each on 16 vCPUs (Intel Xeon)."]}